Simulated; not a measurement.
{"formula": "Y5GaS5", "space_group": "C2/m", "property": "relaxed structure and formation energy", "method": {"name": "r²SCAN", "program": "dft", "known_error": "On compounds other than oxides and halides in our tests, it missed measured formation enthalpies by 0.06 eV per atom and volumes by 1.6% on average. Its competing phases and elements may have used any of our builds. Put on one zero, their energies agreed within 0.13 meV per atom in nine of ten, but about one magnetic run in fifty ended in another state."}, "notes": ["A learned potential took the relaxation's first steps, and DFT finished it. No distortion of lower symmetry was looked for, except any that an order of spins or orbitals brings, so the crystal may be unstable against one.", "The hull is built from a list of measured and predicted phases of these elements, in the same method. Most of those were relaxed by a learned potential and then loosely by DFT, which in a few left the potential's cell as it was.", "In our tests the cohesive energies of 22 transition metals missed by 0.4 eV per atom on average, and a compound carries its elements' errors in proportion.", "The states at the Fermi level are averaged over about 0.1 eV.", "A label such as Y1 counts that element's sites, in the structure's order.", "The formation energy is relative to hcp Y (ferromagnetic in r²SCAN, unlike the real metal; the moments lower that metal by about 40 meV per Y atom), α-Ga and orthorhombic S₈.", "Our list of phases has no other structure of this formula, so none was compared."], "structure": {"cell": {"a": 12.636, "b": 5.586, "c": 7.952, "beta": 108.47}, "sites": [["Y", "2a", 0, 0, 0], ["Y", "4i", 0.3349, 0, 0.6631], ["Y", "4i", 0.3397, 0, 0.1756], ["Ga", "2b", 0, 0.5, 0], ["S", "2d", 0, 0.5, 0.5], ["S", "4i", 0.1747, 0, 0.3328], ["S", "4i", 0.1737, 0, 0.8429]], "relaxed_in": "r²SCAN", "before_relaxation": {"source": "a calculated one from the Alexandria database", "space_group": "C2/m", "cell": {"a": 12.607, "b": 5.599, "c": 7.969, "beta": 108.48}, "sites": [["Y", "2a", 0, 0, 0], ["Y", "4i", 0.3334, 0, 0.661], ["Y", "4i", 0.3382, 0, 0.1765], ["Ga", "2b", 0, 0.5, 0], ["S", "2d", 0, 0.5, 0.5], ["S", "4i", 0.1728, 0, 0.3327], ["S", "4i", 0.1731, 0, 0.8425]]}}, "values": {"formation_energy_eV_per_atom": -2.052, "energy_above_hull_meV_per_atom": 66, "cohesive_energy_eV_per_atom": 5.53, "band_gap_eV": 0.0, "states_at_fermi_level_per_eV_per_atom": 0.13, "unenhanced_sommerfeld_coefficient_mJ_per_K2_per_mol_of_atoms": 0.3, "density_g_per_cm3": 4.21, "volume_Å3_per_atom": 24.2, "magnetic_order": "none", "dimensions_of_bonding": 3, "is_polar": false, "nearest_neighbours_Å": {"Y–S": 2.73, "Y–Ga": 2.79}, "neighbours": {"Y1": "2 Ga at 2.79 Å and 4 S (2 at 2.85 and 2 at 2.86 Å)", "Y2 and Y3": "5 S at 2.73 to 2.84 Å and 1 Ga at 2.80 to 2.83 Å", "Ga": "6 Y (2 at 2.79, 2 at 2.80 and 2 at 2.83 Å) [octahedron]", "S1": "4 Y (2 at 2.73 and 2 at 2.78 Å)", "S2": "5 Y at 2.75 to 2.86 Å", "S3": "5 Y at 2.80 to 2.85 Å"}, "shortest_distances_of_other_pairs_Å": {"Y–Y": 3.9}, "lowest_mixture_of_other_formulas": [{"formula": "Y7S8", "space_group": "Fm-3m", "share_of_atoms": 0.779, "formation_energy_eV_per_atom": -2.345, "structure_is_by_analogy": true}, {"formula": "YGa2", "space_group": "P6/mmm", "share_of_atoms": 0.117, "formation_energy_eV_per_atom": -0.773, "structure_is_from": "the Materials Project"}, {"formula": "Y4GaS3", "space_group": "I4/mmm", "share_of_atoms": 0.104, "formation_energy_eV_per_atom": -1.93, "structure_is_from": "Alexandria"}], "energy_above_that_mixture_meV_per_atom": 66}, "notes_on_the_results": {"notes": ["Through its 4 S, Y1 shares edges with 2 Y, and corners with 12 Y (Y–S–Y 89 to 177°). Through its 5 S, Y2 shares edges with 5 Y, and corners with 9 Y (Y–S–Y 89 to 180°). Through its 5 S, Y3 shares edges with 6 Y, and corners with 7 Y (Y–S–Y 89 to 180°). That count leaves out Ga.", "No lower state came from starting with parallel spins.", "It has no gap, as the valence and conduction bands overlap, by at least 0.34 eV."]}, "run_times": {"relaxation_and_ground_state": ["The learned potential PET-MAD, first guess at the structure, which DFT may not use (11 atoms): 16 s on 4 vCPUs (AMD EPYC).", "r²SCAN single point, 2 runs (11 atoms): 15 s (36 k-points, spin-polarised) and 15 s (135 k-points, light settings) on 4 vCPUs (AMD EPYC).", "r²SCAN single point, 3 runs (11 atoms): from 8 s (135 k-points, spin-polarised, light settings) to 12 s (405 k-points) on 16 vCPUs (AMD EPYC), summing to 32 s.", "r²SCAN relaxation (11 atoms, 180 k-points, 5 steps): 16 s on 16 vCPUs (AMD EPYC).", "r²SCAN single point with band energies, 3 runs (11 atoms, 200 k-points): from 8 s (bands at 10 k-points) to 17 s (bands at 282 k-points) on 16 vCPUs (AMD EPYC), summing to 33 s.", "Together these used 25 vCPU-minutes."]}}